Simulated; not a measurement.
{"formula": "AuAlTe2", "space_group": "Ibam", "property": "large polarons", "method": {"name": "r²SCAN+rVV10, by Fröhlich's model and Feynman's solution of it, from the band masses, the Born charges and the vibrations at Γ, with the response to a field in r²SCAN", "program": "dft", "known_error": "In our tests on six simple semiconductors and halides, the electrons' coupling lay within 20% of the value that follows from measurements in five (listed by Devreese, arXiv:cond-mat/0004497) and was half of it in CuCl (whose measured phonon we took from memory), and holes, edges of d or f bands and compounds of Pb, Bi or Po weren't tested."}, "notes": ["Spin–orbit coupling is left out. Where an edge is made of the levels of Au or Te, other than s levels, it can change that carrier's mass severalfold, and the other values change with the mass.", "Masses are in electron masses, at the polar phonons' energy from each band edge, and α is the Fröhlich coupling. The model leaves out short-range forces, which can trap a carrier whatever its α.", "Here k is in the reciprocal vectors of the cell that is given.", "The remaining notes are on the crystal's structure and ground state.", "Without spin–orbit coupling, a narrow gap in r²SCAN+rVV10 of a compound of Sb, Te, Hg or Tl can be too wide as well as too narrow."], "caution": "Some of these results are doubtful; see the notes after them.", "structure": {"cell": {"a": 7.119, "b": 9.928, "c": 6.623}, "sites": [["Au", "4c", 0, 0, 0], ["Al", "4b", 0.5, 0, 0.25], ["Te", "8j", 0.2004, 0.3496, 0]], "relaxed_in": "r²SCAN+rVV10", "starting_structure": "a calculated one from the Open Quantum Materials Database"}, "values": {"electron_frohlich_coupling": 0.149, "electron_polaron_binding_meV": 5.4, "electron_polaron_mass_m_e": 0.24, "hole_frohlich_coupling": 0.2, "hole_polaron_binding_meV": 7.2, "hole_polaron_mass_m_e": 0.37, "mean_longitudinal_polar_phonon_meV": 37}, "ground_state": {"method": "r²SCAN+rVV10", "program": "dft", "energy_above_hull_meV_per_atom": 7, "magnetic_order": "none"}, "notes_on_the_results": {"notes": ["ε∞ is 8.34 and ε₀ is 9.65, and 1/ε∞ − 1/ε₀, as a mean over directions, is 0.0157. The longitudinal polar modes that screen most lie at about 39 meV.", "Electrons, at the zone-boundary point k = (0, 1, 0): the conductivity mass is 0.24, and α uses ⟨√m⟩² = 0.24. Summed over the polar modes, α is 0.15, and with a mean phonon of 36 meV the length √(ħ/2mω) is 20.8 Å. The polaron is bound by 5.4 meV, and its mass is 0.24.", "Holes, at the zone-boundary point k = (0, 1, 0): the conductivity mass is 0.36, and α uses ⟨√m⟩² = 0.43. Summed over the polar modes, α is 0.20, and with a mean phonon of 36 meV the length √(ħ/2mω) is 15.6 Å. The polaron is bound by 7.2 meV, and its mass is 0.37. With the band's anisotropy, the coupling is taken to add to the polaron's mass as α = 0.27 would in a round band. By direction and band, the masses run from about 0.17 to 1.8 or more, so one mass stands for them only roughly.", "With so narrow a calculated gap, ε∞ and a light band's mass can be far off, and the polarons' values with them.", "The remaining notes are on the crystal's structure and ground state.", "Learned potentials relaxed some other structures of this formula and put them higher, and DFT didn't calculate them, so one may still be lower."]}, "run_times": {"this_property": ["r²SCAN+rVV10 finite-difference Γ-point phonons with their ground state (8 atoms, 5×5×5 k-mesh): 78 s on 4 vCPUs (AMD EPYC 9R45).", "r²SCAN DFPT permittivity and Born charges with their ground state (8 atoms, 5×5×5 k-mesh, 7×7×7 k-mesh for the density and further k-points of its own for the field's response): 47 s on 16 vCPUs (AMD EPYC).", "r²SCAN+rVV10 single point with band energies (8 atoms, 48 k-points, bands at 56 k-points): 19 s on 4 vCPUs (AMD EPYC).", "Together these used 19 vCPU-minutes."]}}